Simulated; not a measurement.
{"formula": "YIrGa2", "space_group": "Cmcm", "property": "orbital make-up of the electronic states", "method": {"name": "r²SCAN, with Löwdin's projections of the states", "program": "our DFT code", "known_error": "In our tests on 61 crystals, our DFT code and VASP agreed within 0.05 eV on a centre and 1 point on a share nine times in ten, but another choice of orbitals often changes a share by 10 to 60% of itself, and typically moves a centre by 0.1 eV, or by 0.3 for an early metal's d and 0.7 for a metal's p."}, "notes": ["Our DFT code projects the states on free atoms' orbitals, made orthogonal by Löwdin's method, and our own script averages over energy, so counts and shares are approximate.", "A shell's centre is the mean energy of the middle 80% of its filled states, over all its element's atoms, and its marks are the means around their 10% and 90% points. Its count includes its share of the bonds, so a formally empty shell has one too.", "Energies are from the Fermi level, and states are counted down to −12 eV, or −17 for Y 4d, Ga 4s and Ga 4p. A shell may have gaps between its marks, so its centre is a mean and needn't be a level. Weight in a distant band can pull a mark far out, and the centre too.", "Densities of states are of both spins, and are converged to about 5%, except beside narrow peaks and in dips. Those at the Fermi level are averaged over about 0.1 eV, so beside a steep edge they take in its tail.", "The rest of the states lies in shells that aren't named, such as most elements' outer s, or in no orbital, as between the atoms. Most metals' empty p shells aren't projected on, so their neighbours' counts and shares take in part of that weight.", "The d shell of Y is wide enough to take in part of the neighbours' states, so its weight in the filled states and at the Fermi level can be too high.", "These states are calculated without spin–orbit coupling, which would split Ir 5d."], "structure": {"cell": {"a": 4.276, "b": 10.164, "c": 6.726}, "sites": [["Y", "4c", 0, 0.0799, 0.25], ["Ir", "4c", 0, 0.7946, 0.25], ["Ga", "8f", 0, 0.3613, 0.0546]], "relaxed_in": "r²SCAN", "starting_structure": "a calculated one from the Alexandria database"}, "values": {"filled_shells": {"Y 4d": {"electrons_per_atom": 2.0, "centre_eV": -2.73, "lower_mark_eV": -7.0, "upper_mark_eV": -0.3}, "Ir 5d": {"electrons_per_atom": 8.1, "centre_eV": -2.67, "lower_mark_eV": -4.6, "upper_mark_eV": -1.1}, "Ga 4s": {"electrons_per_atom": 1.1, "centre_eV": -6.82, "lower_mark_eV": -9.2, "upper_mark_eV": -2.4}, "Ga 4p": {"electrons_per_atom": 2.2, "centre_eV": -3.14, "lower_mark_eV": -7.2, "upper_mark_eV": -0.5}}, "states_at_the_fermi_level_per_eV_per_atom": 0.6, "mean_states_per_eV_per_atom_in_ranges_from_the_fermi_level": {"−1.5 to 0 eV": 0.6, "−0.3 to 0 eV": 0.64, "0 to 0.3 eV": 0.54, "0 to 1.5 eV": 0.3}, "shares_at_the_fermi_level_percent": {"Ga 4p": 35, "Y 4d": 32, "Ir 5d": 23, "Ga 4s": 4, "the rest": 6}, "states_at_the_fermi_level_per_eV_per_atom_of_its_element": {"Y 4d": 0.77, "Ir 5d": 0.56, "Ga 4s": 0.043, "Ga 4p": 0.42}}, "ground_state": {"method": "r²SCAN", "program": "our DFT code", "energy_above_hull_meV_per_atom": 18, "magnetic_order": "none"}, "notes_on_the_results": {"notes": ["Within 1.5 eV of the Fermi level the density of states, per eV and atom and averaged over about 0.1 eV, is highest (0.67) at −0.75 eV. Within 1.5 eV of the Fermi level it is lowest (0.15) at +1.35 eV.", "The remaining notes are on the crystal's structure and ground state.", "The crystal's relaxation began in space group P2_1/m with 8 atoms in the primitive cell, and ended within 0.03 Å of the higher symmetry of space group Cmcm."]}, "run_times": {"this_property": ["Our DFT code, r²SCAN single point with density of states (8 atoms, 486 k-points, 2,890-point k-mesh for the density of states): 22 s on 16 vCPUs (AMD EPYC)."]}}